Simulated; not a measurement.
{"formula": "CuNpTiS4", "space_group": "Imma", "property": "band gap", "method": {"name": "HSE06, without phonons or spin–orbit coupling", "program": "dft", "known_error": "In our tests HSE06 left no gap in two magnets that are measured to have one of about 1 eV or more."}, "notes": ["The calculation keeps the crystal's symmetry, so it could miss a gap that needs orbitals or charges to order, or atoms to pair.", "The remaining notes are on the crystal's structure and ground state.", "A partly filled 5f shell has several states in r²SCAN, and a calculation can end in one that is up to 0.1 eV per atom above the lowest, with another gap and another ranking of the magnetic orders.", "The ground state's moments on neptunium are the spins alone, without the orbital moments that spin–orbit coupling brings. The real moments on neptunium, and their order, may be quite different, or they may vanish.", "r²SCAN puts the filled 5f levels of neptunium too high and the empty ones too low, which can close a gap.", "r²SCAN can give a metal moments that are too large, or that the real one lacks, and can choose the wrong order."], "structure": {"cell": {"a": 7.204, "b": 7.654, "c": 10.502}, "sites": [["Cu", "4e", 0, 0.25, 0.6305], ["Np", "4a", 0, 0, 0], ["Ti", "4c", 0.25, 0.25, 0.25], ["S", "8h", 0, 0.0223, 0.2587], ["S", "8i", 0.2374, 0.25, 0.4828]], "relaxed_in": "r²SCAN", "starting_structure": "a calculated one from the Alexandria database"}, "values": {"band_gap_eV": 0.0}, "ground_state": {"method": "r²SCAN", "program": "dft", "energy_above_hull_meV_per_atom": 89, "band_gap_eV": 0.0, "band_gap_with_spin_orbit_eV": 0.0, "magnetic_order": "antiferromagnetic"}, "notes_on_the_results": {"notes": ["The valence and conduction bands overlap, by at least 0.21 eV."]}, "run_times": {"this_property": ["HSE06 single point with band energies (28 atoms, 36 k-points, bands at 8 k-points, spin-polarised): 44 min on 32 vCPUs (Intel Xeon).", "PBEsol+U single point, 3 runs (28 atoms, 4 k-points, spin-polarised): 46 to 79 s each on 4 vCPUs (Intel Xeon), summing to 3.3 min.", "PBEsol+U search for the lowest filling of the orbitals (28 atoms, 4 k-points, spin-polarised, light settings): 7.3 min on 16 vCPUs (Intel Xeon).", "HSE06 single point with band energies, with its SCF unconverged, 2 runs (28 atoms, 36 k-points, bands at 8 k-points, spin-polarised): 11 to 17 min each on 32 vCPUs (Intel Xeon).", "Together these used 40 vCPU-hours."]}}